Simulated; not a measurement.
{"formula": "CsGd2F7", "space_group": "Cmmm", "property": "refractive index and optical absorption", "method": {"name": "r²SCAN by independent particles, moved to HSE06's gap, without excitons, local fields, phonons or spin–orbit coupling", "program": "dft", "known_error": "We have no test on magnets, and in our tests on 54 other crystals with direct gaps over 1.2 eV, it missed the refractive index measured below the gap by 3% on average."}, "notes": ["In a magnet one shift for all transitions is crude, and those within an ion's own shell, which colour many such crystals, are missing. r²SCAN misplaces the f levels of Gd, so the transitions from or to them are unreliable.", "The onsets rest on HSE06's gap, which is too narrow in such halides, and leave out excitons, which lower a real edge and so take back part of that error. In our tests on five, that gap lay from 1.5 eV under the measured edge of absorption to 0.3 above it.", "The remaining notes are on the crystal's structure and ground state.", "The gap of a halide in r²SCAN is typically 25 to 35% too narrow, by our tests.", "r²SCAN can choose the wrong magnetic order, or give one to a crystal that really has none."], "caution": "The crystal's structure or ground state is in some doubt; see the notes after the results.", "structure": {"cell": {"a": 7.139, "b": 11.686, "c": 4.47}, "sites": [["Cs", "2a", 0, 0, 0], ["Gd", "4j", 0, 0.3077, 0.5], ["F", "2c", 0.5, 0, 0.5], ["F", "4i", 0, 0.2949, 0], ["F", "8q", 0.1889, 0.1475, 0.5]], "relaxed_in": "r²SCAN", "starting_structure": "a calculated one, made by putting other elements into a structure from the Materials Project or the Crystallography Open Database and relaxing it with the learned potential PET-OMat"}, "values": {"refractive_index_at_long_wavelengths": 1.47, "electronic_permittivity": 2.17, "refractive_index_at_589_nm": 1.48, "refractive_index_at_589_nm_by_polarisation": {"along a": 1.49, "along b": 1.48, "along c": 1.48}, "birefringence_at_long_wavelengths": 0.009, "birefringence_at_589_nm": 0.009, "abbe_number": 99, "onset_of_direct_absorption_at_1_per_μm_eV": 8.85, "onset_above_band_gap_eV": 0.22, "onset_of_direct_absorption_at_10_per_μm_eV": 9.54, "direct_absorption_at_589_nm_per_μm": 0, "efficiency_of_an_ideal_solar_cell_0.5_μm_thick_by_direct_absorption_percent": 0.0}, "ground_state": {"method": "r²SCAN", "program": "dft", "energy_above_hull_meV_per_atom": 27, "magnetic_order": "antiferromagnetic", "kind_of_order_is_decided_in_this_method": false}, "notes_on_the_results": {"notes": ["Every transition is moved up by 2.24 eV, which makes the least direct gap 8.63 eV, as in HSE06. That is also its band gap.", "The transition across r²SCAN's least direct gap is forbidden or nearly so: its Kane energy 2|p|²/m is under 0.01 eV. The first transition at that point whose mean Kane energy is 1 eV or more lies 2.15 eV higher.", "Some polarisation reaches 1 per μm at 8.77 eV, and at 8.88 eV all of them do, a spread of 0.11 eV. By axis, it is first reached at 8.77 eV along a, 8.83 eV along b and 8.88 eV along c. In between, the strongest absorption falls back to 0.81 per μm, at 8.82 eV.", "Up to 16 eV, the mean ε₂, smoothed by 0.1 eV, has peaks of 0.36 at 9.6 eV, 1.7 at 11.0 eV and 3.2 at 13.5 eV.", "The remaining notes are on the crystal's structure and ground state.", "The magnetic order is undecided, since the lowest states are too close to rank with confidence.", "The gap depends on the order: in r²SCAN and on the same k-points, another state, with a net moment of 14.0 μB per formula unit, has a gap that is 0.11 eV narrower."]}, "run_times": {"this_property": ["HSE06 single point with band energies (20 atoms, 16 k-points, bands at 3 k-points, spin-polarised): 27 s on 16 vCPUs (AMD EPYC).", "r²SCAN single point with independent-particle optics (20 atoms, 128 k-points, 221 bands, k·p interpolation between the k-points, spin-polarised): 2.4 min on 16 vCPUs (Intel Xeon).", "r²SCAN single point with independent-particle optics (20 atoms, 128 k-points, 1 k-point for the optics, 97 empty bands, spin-polarised): 28 s on 16 vCPUs (AMD EPYC).", "Together these used 53 vCPU-minutes."]}}